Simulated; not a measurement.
{"formula": "CaSnWO6", "space_group": "P-31c", "property": "Mössbauer parameters", "of": {"nucleus": "119Sn"}, "method": {"name": "r²SCAN", "program": "dft", "known_error": "In our tests its isomer shifts missed 27 measured ones by 0.12 mm/s on average, and its splittings were typically a quarter off, and too large for tin(II)."}, "notes": ["The parameters are for atoms at rest. Velocities are for the γ ray of 23.87 keV. The splitting has the sign of eQVzz, for the excited level's tabulated quadrupole moment Q of −132 mb (Stone, IAEA, INDC(NDS)-0833, 2021).", "The isomer shift is against CaSnO₃ or SnO₂, from the density at the nucleus by a straight line that is fitted to the measured shifts of 27 sites. How well it ranks similar crystals hasn't been tested.", "Spin–orbit coupling is left out, which can move the gradients at and beside Sn and W. In our tests it moved some heavy elements' by next to nothing, and Bi's in Bi₂Se₃ by over half.", "The remaining notes are on the crystal's structure and ground state.", "In a wide-gap oxide of Ti, V, Nb, Ta, Mo or W, the gap in r²SCAN is typically 0 to 15% below the measured edge of absorption, by our tests."], "structure": {"cell": {"a": 5.296, "c": 9.887}, "sites": [["Ca", "2b", 0, 0, 0], ["Sn", "2c", "1/3", "2/3", 0.25], ["W", "2d", "2/3", "1/3", 0.25], ["O", "12i", 0.0189, 0.3803, 0.6408]], "relaxed_in": "r²SCAN", "starting_structure": "a calculated one from the Alexandria database"}, "values": {"sites": {"Sn": {"isomer_shift_mm_per_s": 0.12, "quadrupole_splitting_mm_per_s": -0.27, "Vzz_1e21_V_per_m2": 3.2, "asymmetry": 0, "Vzz_axis": "along c"}}}, "ground_state": {"method": "r²SCAN", "program": "dft", "energy_above_hull_meV_per_atom": 135, "magnetic_order": "none"}, "notes_on_the_results": {"notes": ["By Löwdin's projections, Sn's valence shell holds 0.81 s and 1.44 p electrons, of which the p orbital along the axis of Vzz holds 0.46 electrons, and the two across it 0.49 each on average. These counts move charge from anions to cations, so they compare only between sites with like neighbours, and to about 0.03 electron. In our tests an imbalance of under 0.2 electron followed the gradient poorly. In a few test crystals an s electron was worth about +3.6 mm/s of shift, and a p electron −0.4."]}, "run_times": {"this_property": ["r²SCAN single point with electric field gradients (18 atoms, 196 k-points): 15 s on 4 vCPUs (AMD EPYC).", "r²SCAN single point (18 atoms, 196 k-points): 19 s on 4 vCPUs (AMD EPYC).", "Together these used 2.3 vCPU-minutes."]}}